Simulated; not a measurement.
{"formula": "Li4Mn5O10", "space_group": "P-1", "property": "relaxed structure and formation energy", "method": {"name": "r²SCAN+U (U = 1.7 eV on Mn)", "program": "dft", "known_error": "On oxides and halides with a U in our tests, it missed measured formation enthalpies by 0.03 eV per atom and volumes by 1% on average. Its competing phases and elements may have used any of our builds. Put on one zero, their energies agreed within 0.13 meV per atom in nine of ten, but about one magnetic run in fifty ended in another state."}, "notes": ["A learned potential took the relaxation's first steps, and DFT finished it. No distortion of lower symmetry was looked for, except any that an order of spins or orbitals brings, so the crystal may be unstable against one.", "The hull is built from a list of measured and predicted phases of these elements, in the same method. Most of those were relaxed by a learned potential and then loosely by DFT, which in a few left the potential's cell as it was.", "The energies of the metals with a U, and of O₂, F₂ and Cl₂, each have a shift that is fitted to measured formation enthalpies.", "A label such as Li1 counts that element's sites, in the structure's order.", "The formation energy is relative to bcc Li, Mn's fitted energy and O₂'s fitted energy.", "Its gap is called direct or indirect in the zone of the magnetic cell, which is twice as large as the crystal's primitive cell and folds its bands.", "In our tests on oxides, the gap in r²SCAN with a U missed measured ones by 0.5 eV on average, and was about as often too wide as too narrow.", "r²SCAN+U can choose the wrong magnetic order, or give one to a crystal that really has none."], "caution": "Some of these results are doubtful; see the notes after them.", "structure": {"cell": {"a": 5.018, "b": 5.058, "c": 7.771, "alpha": 73.51, "beta": 75.74, "gamma": 79.99}, "sites": [["Li", "2i", 0.119, 0.4997, 0.3131], ["Li", "2i", 0.2929, 0.5022, 0.8984], ["Mn", "1a", 0, 0, 0], ["Mn", "2i", 0.2015, 0.9931, 0.6008], ["Mn", "2i", 0.4004, 0.9944, 0.2012], ["O", "2i", 0.0704, 0.2302, 0.1346], ["O", "2i", 0.1231, 0.7761, 0.4565], ["O", "2i", 0.23, 0.1987, 0.7782], ["O", "2i", 0.3236, 0.7675, 0.0623], ["O", "2i", 0.4666, 0.2238, 0.3357]], "relaxed_in": "r²SCAN+U (U = 1.7 eV on Mn)", "before_relaxation": {"source": "a calculated one from the Alexandria database", "space_group": "P-1", "cell": {"a": 5.104, "b": 5.156, "c": 7.93, "alpha": 72.88, "beta": 75.19, "gamma": 79.94}, "sites": [["Li", "2i", 0.1154, 0.499, 0.3135], ["Li", "2i", 0.2926, 0.5025, 0.899], ["Mn", "1a", 0, 0, 0], ["Mn", "2i", 0.2018, 0.9949, 0.6009], ["Mn", "2i", 0.3993, 0.9926, 0.2012], ["O", "2i", 0.0693, 0.2292, 0.1353], ["O", "2i", 0.1217, 0.7759, 0.4562], ["O", "2i", 0.231, 0.2012, 0.7772], ["O", "2i", 0.3247, 0.7675, 0.0626], ["O", "2i", 0.4661, 0.2191, 0.3362]]}}, "values": {"formation_energy_eV_per_atom": -2.111, "energy_above_hull_meV_per_atom": 37, "band_gap_eV": 1.4, "gap_is_direct": false, "least_direct_gap_eV": 1.41, "density_g_per_cm3": 4.22, "volume_Å3_per_atom": 9.59, "magnetic_order": "antiferromagnetic", "kind_of_order_is_decided_in_this_method": true, "net_moment_μB_per_formula_unit": 0.0, "dimensions_of_bonding": 3, "is_polar": false, "nearest_neighbours_Å": {"Mn–O": 1.88, "Li–O": 2.03}, "neighbours": {"Li1 and Li2": "6 O at 2.03 to 2.28 Å [LiO₆ octahedron, uneven bonds, angles 77 to 107°]", "Mn1": "6 O (2 at 1.90, 2 at 1.91 and 2 at 1.94 Å) [MnO₆ octahedron, angles 86 to 94°]", "Mn2 and Mn3": "6 O (4 at 1.88 to 1.99 and 2 at 2.24 to 2.31 Å) [MnO₆ octahedron, uneven bonds, angles 78 to 104°]", "O1 and O4": "3 Mn (2 at 1.90 to 1.95 and 1 at 2.28 to 2.31 Å) and 3 Li at 2.10 to 2.28 Å", "O2 and O5": "3 Mn (2 at 1.88 to 1.92 and 1 at 2.24 to 2.28 Å) and 2 Li at 2.03 to 2.18 Å", "O3": "3 Mn (1 at 1.94, 1 at 1.96 and 1 at 1.99 Å) and 2 Li at 2.11 and 2.23 Å"}, "shortest_distances_of_other_pairs_Å": {"Mn–Mn": 2.82, "Li–Li": 2.86, "Li–Mn": 2.9}, "lowest_mixture_of_other_formulas": [{"formula": "Li2MnO3", "space_group": "C2/m", "share_of_atoms": 0.632, "formation_energy_eV_per_atom": -2.198, "structure_is_from": "the Materials Project"}, {"formula": "Mn3O4", "space_group": "I4_1/amd", "share_of_atoms": 0.368, "formation_energy_eV_per_atom": -2.061}], "energy_above_that_mixture_meV_per_atom": 37}, "notes_on_the_results": {"notes": ["Through its 6 O, Li1 shares edges with 4 Li and 6 Mn, and corners with 6 Mn. Through its 6 O, Li2 shares edges with 5 Li and 6 Mn, and corners with 6 Mn. Through its 6 O, Mn1 shares edges with 6 Li and 6 Mn, and corners with 4 Li. Through its 6 O, Mn2 shares edges with 4 Li and 6 Mn, and corners with 5 Li. Through its 6 O, Mn3 shares edges with 5 Li and 6 Mn, and corners with 5 Li.", "Another structure of this formula, one from the Materials Project in space group P1, lies 7 meV per atom above the crystal.", "The relaxed crystal is itself among the listed phases, one from Alexandria.", "Occupations of the d shells' natural orbitals, out of 1 for each spin, with U = 1.7 eV on Mn: Mn1, majority 1.00 × 2, 0.99, 0.50, 0.48 and minority 0.33, 0.32, 0.14, 0.13, 0.12; Mn2, majority 1.00 × 2, 0.99, 0.98, 0.46 and minority 0.26, 0.15, 0.10, 0.08, 0.07; Mn3, majority 1.00 × 2, 0.99, 0.98, 0.47 and minority 0.26, 0.15, 0.09 × 2, 0.07.", "The electrons with a U may settle in several states, and this is the lowest that a search found in this cell."]}, "run_times": {"relaxation_and_ground_state": ["The learned potential PET-OMat, first guess at the structure, which DFT may not use (19 atoms): 9 s on 4 vCPUs (Intel Xeon).", "r²SCAN+U single point, 35 runs (spin-polarised): from 4 s (38 atoms, 20 k-points, light settings) to 39 s (38 atoms, 140 k-points) on 16 vCPUs, summing to 6.9 min.", "r²SCAN+U single point, 13 runs (19 atoms, 40 k-points, spin-polarised, light settings): 11 to 36 s each on 4 vCPUs, summing to 4.6 min.", "r²SCAN+U search for the lowest filling of the orbitals (19 atoms, 18 k-points, spin-polarised, light settings): 54 s on 4 vCPUs (Intel Xeon).", "r²SCAN+U search for the lowest filling of the orbitals (38 atoms, 12 k-points, spin-polarised, light settings): 11 s on 16 vCPUs (Intel Xeon).", "r²SCAN+U relaxation, 3 runs (spin-polarised): from 16 s (19 atoms, 72 k-points, 7 steps) to 57 s (38 atoms, 36 k-points, 8 steps) on 16 vCPUs, summing to 97 s.", "r²SCAN+U single point with band energies, 3 runs (38 atoms, 140 k-points, spin-polarised): from 65 s (bands at 54 k-points) to 1.7 min (bands at 114 k-points) on 16 vCPUs (Intel Xeon), summing to 3.9 min.", "Together these used 3.7 vCPU-hours."]}}